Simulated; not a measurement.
{"formula": "YMgCu4", "space_group": "F-43m", "property": "optical response and colour of a metal", "method": {"name": "r²SCAN", "program": "dft", "known_error": "In our tests on 21 metals, its reflectance near 633 nm missed the measured one by 4 percentage points in the median, but by 19 to 28 in copper, TiN and AuAl₂, and in an earlier test by 38 in VN."}, "notes": ["The spectrum is that of independent particles, without local fields or spin–orbit coupling. The free electrons' damping isn't calculated, but taken as 0.1 eV. The transitions between bands are smeared by 0.1 eV, and their lifetimes, which would smooth peaks and dips, are left out.", "A reflectance is a flat surface's at normal incidence, and the colour is that of its mirror reflection in daylight. They and ε are means over polarisations. The film is free-standing and has that mean ε, and the sunlight is AM1.5G. The sphere is far smaller than the wavelength, and a value for a range is a mean over photon energy. The dip is the lowest clear local minimum from 390 to 750 nm, and its place is only rough.", "r²SCAN puts the filled d bands of Cu too high, so any transitions from them begin too low, in a true metal by some tenths of an eV.", "The lowest plasmon is taken as the first energy at which ε₁ rises through zero with an ε₂ under 2, or under 5 if that zero is sharp. The strongest peak of energy loss can lie far higher. Over 8 eV ε₁ often grazes zero, so the plasmon can be many eV wide, and another zero could have counted. Its energy hasn't been tested against measurement."], "structure": {"cell": {"a": 7.168}, "sites": [["Y", "4a", 0, 0, 0], ["Mg", "4c", 0.25, 0.25, 0.25], ["Cu", "16e", 0.6237, 0.6237, 0.6237]], "relaxed_in": "r²SCAN", "starting_structure": "a calculated one from the Materials Project"}, "values": {"unscreened_plasma_energy_of_free_electrons_eV": 4.64, "lowest_plasmon_eV": 10.16, "interband_onset_eV": null, "reflectance_percent": {"450 nm": 50, "550 nm": 61, "633 nm": 69, "650 nm": 70}, "permittivity_at_633_nm": {"ε1": -12, "ε2": 14}, "dip_in_reflectance": {"wavelength_nm": 410, "reflectance_percent": 48}, "interband_ε2": {"0.5 eV": 86, "0.75 eV": 65, "1 eV": 40, "1.25 eV": 42, "1.5 eV": 31, "2 eV": 13, "3 eV": 11, "5 eV": 6.0}, "plasmonic_quality_−ε1/ε2_at_633_nm": 0.87, "colour_CIELAB": {"L*": 82, "a*": 5, "b*": 10, "C*": 11}, "sunlight_absorbed_by_an_opaque_piece_percent": 33, "daylight_through_a_10_nm_film_percent": 34, "absorption_of_a_small_sphere_in_water_um2_per_um3": {"400 to 700 nm": 22, "700 to 1350 nm": 3.6}, "mean_interband_ε2_from_800_to_2500_nm": 51}, "ground_state": {"method": "r²SCAN", "program": "dft", "energy_above_hull_meV_per_atom": 0, "magnetic_order": "none"}, "notes_on_the_results": {"notes": ["With the transitions between bands, the lowest plasmon lies at 10.16 eV, where the mean ε₁ rises through zero and ε₂, with the free electrons' part, is 1.4.", "Up to 8 eV, the mean ε₂ of the transitions between bands has local peaks of 87 at 0.6 eV and 8.3 at 5.4 eV. It is already over 1 at 0.3 eV, the lowest energy that is looked at, so no onset is given. A clear window, in which it stays under 1 just above the plasmon, is looked for only where the plasmon lies under 5 eV.", "Between 0.5 and 5 eV, a small sphere of it in water absorbs with its most prominent peak at 4.52 eV, where its cross-section for each volume is 90 μm² per μm³ and ε is −2.2 + 5.0i. The sphere's plasmon needs ε₁ near −3.5 and a small ε₂."]}, "run_times": {"this_property": ["r²SCAN single point with independent-particle optics (6 atoms, 9×9×9 k-mesh, 34 empty bands): 5.5 min on 4 vCPUs (AMD EPYC)."]}}